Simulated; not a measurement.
{"formula": "RbZnSbTe3", "space_group": "Cmcm", "property": "band gap", "method": {"name": "HSE06, without phonons or spin–orbit coupling, but for the values that name the coupling", "program": "dft", "known_error": "In our tests on 27 semiconductors to which it gave under 1 eV, HSE06 missed the measured gap by 0.2 eV on average."}, "notes": ["HSE06's band edges were sought on its k-mesh, at points where the ground state's bands lie at or near their edges, and where its own levels pointed to a narrower gap. So a place that symmetry doesn't fix is usually taken from those bands, and is only rough.", "The change that spin–orbit coupling makes to the gap is from HSE06 made self-consistent with it.", "The gap with the coupling is the one to compare with measurement.", "In our tests on 16 gaps under 4 eV, HSE06 with the coupling was 0.2 eV narrower than measured on average, and it can be 1 eV narrower in an ionic crystal.", "Coordinates of k are in the reciprocal axes of the conventional cell."], "caution": "Some of these results are doubtful; see the notes after them.", "structure": {"cell": {"a": 4.389, "b": 15.747, "c": 11.586}, "sites": [["Rb", "4c", 0, 0.2571, 0.25], ["Zn", "4c", 0, 0.5473, 0.25], ["Sb", "4a", 0, 0, 0], ["Te", "4c", 0, 0.9444, 0.25], ["Te", "8f", 0, 0.3688, 0.5524]], "relaxed_in": "r²SCAN+rVV10", "starting_structure": "a calculated one, made by putting other elements into a structure from the Materials Project or the Crystallography Open Database and relaxing it with the learned potential PET-OMat"}, "values": {"band_gap_eV": 0.14, "gap_type": "indirect", "valence_top_at": "near k = (0.22, 0, 0)", "conduction_bottom_at": "zone-boundary point k = (0, 1, 0)", "least_direct_gap_eV": 0.41, "least_direct_gap_at": "near k = (0.21, 0.02, 0)", "band_gap_with_spin_orbit_eV": 0.07, "least_direct_gap_with_spin_orbit_eV": 0.36}, "ground_state": {"method": "r²SCAN+rVV10", "program": "dft", "energy_above_hull_meV_per_atom": 0, "band_gap_eV": 0.0, "band_gap_with_spin_orbit_eV": 0.0, "magnetic_order": "none"}, "notes_on_the_results": {"notes": ["In so narrow a gap the coupling may have inverted the bands, which this calculation doesn't check.", "The remaining notes are on the crystal's structure and ground state.", "The ground state's bands, in r²SCAN+rVV10, touch or overlap only slightly, and that functional can close a real gap."]}, "run_times": {"this_property": ["HSE06 single point with band energies, 3 runs (12 atoms, 48 k-points): from 45 s (bands at 9 k-points) to 69 s (bands at 2 k-points) on 32 vCPUs (Intel Xeon), summing to 2.7 min.", "HSE06 single point with band energies, 6 runs (12 atoms): from 13 s (12 k-points, bands at 9 k-points) to 48 s (24 k-points, bands at 10 k-points) on 16 vCPUs, summing to 2.0 min.", "HSE06+SOC single point with band energies, 3 runs (12 atoms, 24 k-points): from 5.6 min (bands at 2 k-points) to 7.5 min (bands at 10 k-points) on 16 vCPUs (Intel Xeon), summing to 20 min.", "Together these used 7.3 vCPU-hours."]}}